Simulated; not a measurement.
{"formula": "Ga5P3Te3", "space_group": "Pmm2", "property": "relaxed structure and formation energy", "method": {"name": "r²SCAN+rVV10", "program": "dft", "known_error": "On compounds with a large volume per atom in our tests, it missed measured formation enthalpies by 0.06 eV per atom and volumes by 1.7% on average. Its competing phases and elements may have used any of our builds. Put on one zero, their energies agreed within 0.13 meV per atom in nine of ten, but about one magnetic run in fifty ended in another state."}, "notes": ["A learned potential took the relaxation's first steps, and DFT finished it. No distortion of lower symmetry was looked for, except any that an order of spins or orbitals brings, so the crystal may be unstable against one.", "The values with spin–orbit coupling rest on a further run, with no atom moved. All the others leave it out.", "The hull is built from a list of measured and predicted phases of these elements, in the same method. Most of those were relaxed by a learned potential and then loosely by DFT, which in a few left the potential's cell as it was.", "A label such as Ga1 counts that element's sites, in the structure's order.", "Our list of phases has no other structure of this formula, so none was compared."], "caution": "Some of these results are doubtful; see the notes after them.", "structure": {"cell": {"a": 3.973, "b": 12.002, "c": 5.649}, "sites": [["Ga", "1a", 0, 0, 0], ["Ga", "2g", 0, 0.324, 0.0392], ["Ga", "2h", 0.5, 0.1524, 0.4984], ["P", "1c", 0.5, 0, 0.7608], ["P", "2g", 0, 0.1561, 0.2604], ["Te", "1b", 0, 0.5, 0.2984], ["Te", "2h", 0.5, 0.3396, 0.7377]], "relaxed_in": "r²SCAN+rVV10", "before_relaxation": {"source": "a calculated one, made by putting other elements into a structure from the Materials Project or the Crystallography Open Database and relaxing it with the learned potential PET-OMat", "space_group": "Pmm2", "cell": {"a": 4.009, "b": 12.162, "c": 5.755}, "sites": [["Ga", "1a", 0, 0, 0], ["Ga", "2g", 0, 0.3218, 0.0385], ["Ga", "2h", 0.5, 0.152, 0.4989], ["P", "1c", 0.5, 0, 0.7606], ["P", "2g", 0, 0.1555, 0.2608], ["Te", "1b", 0, 0.5, 0.2954], ["Te", "2h", 0.5, 0.3398, 0.7381]]}}, "values": {"formation_energy_eV_per_atom": -0.415, "energy_above_hull_meV_per_atom": 39, "cohesive_energy_eV_per_atom": 3.44, "band_gap_eV": 0.0, "states_at_fermi_level_per_eV_per_atom": 0.03, "unenhanced_sommerfeld_coefficient_mJ_per_K2_per_mol_of_atoms": 0.06, "density_g_per_cm3": 5.08, "volume_Å3_per_atom": 24.49, "magnetic_order": "none", "formation_energy_with_spin_orbit_eV_per_atom": -0.412, "band_gap_with_spin_orbit_eV": 0.0, "states_at_fermi_level_with_spin_orbit_per_eV_per_atom": 0.03, "dimensions_of_bonding": 3, "is_polar": true, "nearest_neighbours_Å": {"Ga–P": 2.36, "Ga–Te": 2.57}, "neighbours": {"Ga1": "4 P (2 at 2.38 and 2 at 2.40 Å) [GaP₄ tetrahedron, angles 104 to 112°]", "Ga2": "1 P at 2.37 Å and 3 Te (1 at 2.57 and 2 at 2.62 Å) [GaPTe₃ tetrahedron, angles 98 to 114°]", "Ga3": "3 P (1 at 2.36 and 2 at 2.40 Å) and 1 Te at 2.62 Å [GaP₃Te tetrahedron]", "P1 and P2": "4 Ga at 2.36 to 2.40 Å", "Te1": "2 Ga at 2.57 Å (111° apart)", "Te2": "3 Ga at 2.62 Å"}, "shortest_distances_of_other_pairs_Å": {"Ga–Ga": 3.66}, "lowest_mixture_of_other_formulas": [{"formula": "GaP", "space_group": "F-43m", "share_of_atoms": 0.545, "formation_energy_eV_per_atom": -0.515, "structure_is_from": "the Materials Project"}, {"formula": "Ga2Te3", "space_group": "Cc", "share_of_atoms": 0.455, "formation_energy_eV_per_atom": -0.382, "structure_is_from": "the Materials Project"}], "energy_above_that_mixture_meV_per_atom": 39}, "notes_on_the_results": {"notes": ["The states at the Fermi level are averaged over about 0.1 eV. Its bands overlap so little that this average may be what gives it most of them, so they and the Sommerfeld coefficient are only rough.", "Through its 4 P, Ga1 shares corners with 12 Ga (Ga–P–Ga 109 to 112°). Through its 1 P and 3 Te, Ga2 shares corners with 8 Ga (Ga–P/Te–Ga 98 to 111°). Through its 3 P and 1 Te, Ga3 shares corners with 11 Ga (Ga–P/Te–Ga 102 to 112°).", "The formation energy is relative to α-Ga, black P (measured enthalpies usually start from red P or else from white P, which lies higher) and trigonal Te.", "The relaxed crystal is itself among the listed phases, one built by analogy.", "No moments survive from a start with parallel spins.", "It has no gap, as the valence and conduction bands overlap, by at least 0.05 eV.", "With spin–orbit coupling it has no gap, as the valence and conduction bands touch. Without it there is none, as they overlap by at least 0.05 eV.", "Its bands, in r²SCAN+rVV10, touch or overlap only slightly, and that functional can close a real gap."]}, "run_times": {"relaxation_and_ground_state": ["The learned potential PET-MAD, first guess at the structure, which DFT may not use (11 atoms): 16 s on 4 vCPUs (AMD EPYC).", "r²SCAN+rVV10 single point, 2 runs (11 atoms): 21 s (150 k-points, light settings) and 25 s (32 k-points, spin-polarised) on 4 vCPUs (AMD EPYC).", "r²SCAN+rVV10 single point, 2 runs (11 atoms): 15 s (324 k-points) and 16 s (150 k-points, spin-polarised, light settings) on 16 vCPUs (AMD EPYC).", "r²SCAN+rVV10 relaxation (11 atoms, 140 k-points, 6 steps): 21 s on 16 vCPUs (AMD EPYC).", "r²SCAN+rVV10 single point with band energies, 2 runs (11 atoms, 180 k-points): 23 s (bands at 179 k-points) and 34 s (bands at 491 k-points) on 16 vCPUs (AMD EPYC).", "r²SCAN+rVV10 single point with band energies (11 atoms, 180 k-points, bands at 8 k-points): 24 s on 4 vCPUs (AMD EPYC).", "r²SCAN+rVV10 single point with density of states (11 atoms, 72 k-points, 576-point k-mesh for the density of states): 14 s on 16 vCPUs (AMD EPYC).", "r²SCAN+rVV10+SOC single point with density of states (11 atoms, 72 k-points, 576-point k-mesh for the density of states): 59 s on 16 vCPUs (AMD EPYC).", "r²SCAN+rVV10+SOC single point with band energies (11 atoms, 72 k-points, bands at 11 k-points): 22 s on 16 vCPUs (AMD EPYC).", "Together these used 60 vCPU-minutes."]}}